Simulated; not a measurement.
{"formula": "Cs2Ru2OF10", "space_group": "P2/c", "property": "electric field gradients and quadrupole couplings", "method": {"name": "r²SCAN", "program": "dft", "known_error": "In our tests on 74 crystals, none a known magnet or with a U, 83 quadrupole couplings lay typically 10% from the measured ones, but small ones can be far off, and in four salts with nearly degenerate d orbitals Fe's Mössbauer splittings were mostly 1.6 to 3 times too large."}, "notes": ["The gradients are for atoms at rest. Vzz is the tensor's principal value of largest size. A coupling is the size of eQVzz/h, for the isotope's tabulated quadrupole moment Q (Stone, IAEA, INDC(NDS)-0833, 2021). A site's number counts its element's sites in the structure's order.", "The gradients are those of the magnetic state, whose order, uneven filling of the orbitals or slight distortion can give a site a gradient or an asymmetry that the structure's symmetry forbids. Where it makes a site's atoms differ, the largest is given. An NQR line leaves out the hyperfine field of that order, which would split it.", "The remaining notes are on the crystal's structure and ground state.", "r²SCAN can choose the wrong magnetic order, or give one to a crystal that really has none."], "caution": "Some of these results are doubtful; see the notes after them.", "structure": {"cell": {"a": 7.418, "b": 5.115, "c": 13.922, "beta": 100.65}, "sites": [["Cs", "4g", 0.266, 0.1157, 0.0884], ["Ru", "4g", 0.2088, 0.4847, 0.832], ["O", "2e", 0, 0.4003, 0.25], ["F", "4g", 0.0875, 0.1776, 0.8581], ["F", "4g", 0.1417, 0.3654, 0.4447], ["F", "4g", 0.2907, 0.338, 0.7242], ["F", "4g", 0.3408, 0.2114, 0.314], ["F", "4g", 0.4214, 0.348, 0.9127]], "relaxed_in": "r²SCAN", "starting_structure": "a guess, made by putting other elements into another crystal's structure, and relaxing or resizing it with learned potentials"}, "values": {"sites": {"Cs": {"Vzz_1e21_V_per_m2": -4.23, "asymmetry": 0.85, "isotope": "133Cs", "quadrupole_coupling_size_MHz": 0.351, "highest_NQR_line_MHz": 0.069}, "Ru": {"Vzz_1e21_V_per_m2": -5.24, "asymmetry": 0.33, "isotope": "101Ru", "quadrupole_coupling_size_MHz": 58.3, "highest_NQR_line_MHz": 17.1}, "O": {"Vzz_1e21_V_per_m2": 5.92, "asymmetry": 0.06, "Vzz_axis": "at 19° to its shortest bond (to Ru)", "isotope": "17O", "quadrupole_coupling_size_MHz": 3.66, "highest_NQR_line_MHz": 1.1}, "F1": {"Vzz_1e21_V_per_m2": 14.5, "asymmetry": 0.17}, "F2": {"Vzz_1e21_V_per_m2": 14.0, "asymmetry": 0.04}, "F3": {"Vzz_1e21_V_per_m2": 14.9, "asymmetry": 0.21}, "F4": {"Vzz_1e21_V_per_m2": 13.8, "asymmetry": 0.07}, "F5": {"Vzz_1e21_V_per_m2": 13.2, "asymmetry": 0.04}}}, "ground_state": {"method": "r²SCAN", "program": "dft", "energy_above_hull_meV_per_atom": 0, "magnetic_order": "antiferromagnetic"}, "notes_on_the_results": {"notes": ["By Löwdin's projections, O's p orbital along the axis of Vzz holds 1.49 electrons, and the two across it 1.61 each on average. These counts move charge from anions to cations, so they compare only between sites with like neighbours, and to about 0.03 electron. In our tests an imbalance of under 0.2 electron followed the gradient poorly.", "Where the asymmetry is near 1, Vzz's sign and axis say little.", "The remaining notes are on the crystal's structure and ground state.", "Without a U, the gap in r²SCAN of a compound with moments on an open d shell can be several times too narrow.", "The ground state leaves out spin–orbit coupling, which is strong on Ru, and can change or remove the moments, and with them the order and any gap."]}, "run_times": {"this_property": ["r²SCAN single point with electric field gradients (60 atoms, 40 k-points, spin-polarised): 2.5 min on 16 vCPUs (Intel Xeon).", "r²SCAN single point (60 atoms, 40 k-points, spin-polarised): 4.4 min on 16 vCPUs (Intel Xeon).", "Together these used 1.8 vCPU-hours."]}}